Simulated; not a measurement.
{"what": "The passage of one Sn atom through monolayer 1H-NbS₂ with two S vacancies, one in each face and as close as they can be.", "series": ["Metals through monolayer 1H-NbS₂ with two S vacancies, one in each face and as close as they can be (the metal changes)", "Sn through openings in monolayer 1H-NbS₂ (the opening changes)", "Sn through sheets with two chalcogen vacancies, one in each face and as close as they can be (the sheet changes)"], "method": "Plane-wave PAW DFT in our DFT code, with a smooth cutoff about 330 eV, Gaussian smearing of 0.1 eV, a dipole correction and a search for lower electronic states at each minimum and top. Structures, and every value that names no other method, are from rev-vdW-DF2 on a shifted 2×2 k-mesh, at its own lattice constant. The values of r²SCAN+rVV10, RPBE are single points at those structures, and not their own minima or saddles. RPBE has no dispersion. In our tests r²SCAN+rVV10 made cells of this sheet magnetic with no guest, which is probably false and makes that method's values noisy. Each value under energies includes the change that rev-vdW-DF2 gave on a shifted 4×4 k-mesh. The periodic cell is neutral, with one guest, and the sheet free-standing, with no substrate, metal film or field. Energies are static, with no zero-point or thermal terms, and with collinear spin and no spin–orbit coupling.", "search": "The learned potential PET-MAD-S 1.6 proposed the structures: it dropped the atom on up to ten spots of each face (or of one, where they're alike) and put it at 16 random places in the sheet, all within 2.5 Å of the defect's middle, and relaxed 13 ways through, of which 2 had their minima relaxed in DFT. The minima and tops given here were then relaxed in rev-vdW-DF2, with every atom free and the cell fixed, the tops by a climbing elastic band. The atom was also dropped into the widest channel in rev-vdW-DF2 itself. The path is the lowest over all those hops, which may be joined through copies by symmetry. Hops that looked far lower than the highest weren't climbed. No path was tried on which the atom stays behind in place of one of the sheet's, so a lower route may exist. The landings and the path were chosen on the coarser k-mesh. In choosing the deepest minimum, one more within 0.15 eV of the lowest was also compared on the finer one.", "lab_check": "The barriers are unchecked, as we found no measured one for a metal's passage through a known opening. Against related measurements, mostly on supported sheets or bulk crystals, r²SCAN+rVV10 missed two of our marks. Taking a top under the free atom's energy plus 0.3 eV as passable, it gave 4 of 5 reported outcomes (3 of them inferred with DFT's help), but not the only one that was blocked, Au at bilayer silica. For K on graphene it gave a binding 46% (0.46 eV) stronger, and a height just over 7% lower, than those on graphite, against marks of 25% and 7%. It met our marks on 6 bond lengths in graphene's holes (1.2% off on average; 4 are EXAFS fits of N-doped carbon powders) and on adatoms' sites and magnetism (5 of 6 right, but not Co's site).", "known_errors": "The search can miss a lower path or minimum. A second one, with other random starts and twice the effort, moved 5 of 58 random cases' barriers by over 0.1 eV: one down by 0.4 eV (53%), and four up by 8 to 14%. Another learned potential led DFT to a barrier over 0.1 eV lower in 2 of 27 (by 4 to 5%), and to such a deeper minimum in 1 of 28 (by 7% of its binding). Cells about twice as large moved 10 barriers by 0.05 eV on average (1.5% of their mean, but 45% of the smallest), and their binding energies by up to 7%, though the cases that depend most on the k-mesh weren't among them. In 4 cases VASP, on the same structures, differed by up to 0.02 eV in the barrier (at most 8%) and up to 0.13 eV in the binding energy (29% of that one).", "definitions": "A minimum counts if the guest has pulled none of the sheet's atoms from its place and lies within 3.3 Å of the defect's axis, or else only where no other was found. A landing is the lowest such one that an atom dropped from that side relaxed into, which can lie within the sheet, or at which the proposed paths stopped at over 2.1 Å from the middle on that side, if the way from there has the same top. A barrier is the path's top over that landing, so it leaves out the energy to get away again afterwards. The binding energy is the free atom's and the empty sheet's, less that of the deepest minimum that counts, which needn't lie on the path. A height is over the sheet's middle plane, as that lies about the atom. The solid metal is β-Sn.", "empty_sheet": {"cell": "Nb16S30", "unstrained_lattice_constant_A": 3.332, "faces_are_alike": true, "widest_straight_channel_radius_to_the_nuclei_A": 1.89, "cell_moment_muB": {"rev-vdW-DF2": 0.0, "r²SCAN+rVV10": 1.86, "RPBE": 0.59}, "work_function_of_the_upper_face_eV": 6.1, "about": "This is the lowest form that was found from starts near the plain cut. One whose atoms have hopped to other sites could be lower.", "largest_move_as_the_opening_relaxed_A": 0.08}, "free_atom_moment_muB": {"rev-vdW-DF2": 2.0, "r²SCAN+rVV10": 2.0, "RPBE": 2.0}, "energies": {"barrier_from_above_eV": {"rev-vdW-DF2": 2.03, "r²SCAN+rVV10": 2.16, "RPBE": 2.11}, "binding_energy_eV": {"rev-vdW-DF2": 4.02, "r²SCAN+rVV10": 3.98, "RPBE": 3.26}, "top_over_the_free_atom_eV": {"rev-vdW-DF2": -1.99, "r²SCAN+rVV10": -1.82, "RPBE": -1.15}, "deepest_minimum_over_the_solid_metal_eV": {"rev-vdW-DF2": -0.73}, "top_over_the_solid_metal_eV": {"rev-vdW-DF2": 1.3}, "deepest_minimum_over_an_adatom_on_the_perfect_sheet_eV": {"rev-vdW-DF2": 0.23, "r²SCAN+rVV10": -0.13, "RPBE": 0.2}, "top_over_an_adatom_on_the_perfect_sheet_eV": {"rev-vdW-DF2": 2.26, "r²SCAN+rVV10": 2.02, "RPBE": 2.32}}, "agreement": {"barrier_from_above": "The 3 functionals span 0.13 eV (6% of rev-vdW-DF2's value), and agree on the sign.", "binding_energy": "The 3 functionals span 0.76 eV (19% of rev-vdW-DF2's value), and agree on the sign.", "top_over_the_free_atom": "The 3 functionals span 0.84 eV (42% of rev-vdW-DF2's value), and agree on the sign."}, "rates": {"about": "log₁₀ of the passages a second of an atom at the upper landing, by Arrhenius's law with an assumed, and not calculated, attempt frequency of 10¹³ per second. It leaves out getting away on the far side, and the atom's leaving by easier ways.", "at_100_C": {"rev-vdW-DF2": -14.4, "r²SCAN+rVV10": -16.2, "RPBE": -15.5, "spread_in_decades": 1.8}, "at_400_C": {"rev-vdW-DF2": -2.2, "r²SCAN+rVV10": -3.2, "RPBE": -2.8, "spread_in_decades": 1.0}}, "landing_from_above": {"height_A": 2.7, "nearest_neighbours_A": {"S": [2.75, 2.75], "Nb": [3.02]}, "guest_hirshfeld_moment_muB": 0.0, "guest_bader_charge_e": 0.6, "largest_move_of_a_sheet_atom_A": 0.21, "cell_moment_muB": {"rev-vdW-DF2": 0.0, "r²SCAN+rVV10": 3.69, "RPBE": 1.24}, "work_function_of_the_upper_face_eV": 5.8}, "top_of_the_path": {"height_A": 1.04, "nearest_neighbours_A": {"Nb": [2.73, 2.77, 2.79]}, "guest_hirshfeld_moment_muB": 0.0, "guest_bader_charge_e": 0.06, "sheet_bonds_opened": ["Nb–S from 2.54 to 4.26 Å"], "sheet_bonds_made": ["Nb–S from 4.16 to 2.48 Å"], "largest_move_of_a_sheet_atom_A": 1.61, "cell_moment_muB": {"rev-vdW-DF2": 0.0, "r²SCAN+rVV10": 1.34, "RPBE": 0.0}, "work_function_of_the_upper_face_eV": 5.8, "energy_of_bending_the_sheet_alone_eV": 1.87}, "lower_minimum_with_an_atom_of_the_sheet_out_of_its_place": {"under_the_deepest_that_counts_eV": 0.57, "height_A": -2.67, "from_the_axis_A": 0.81, "nearest_neighbours_A": {"S": [2.69, 2.79], "Nb": [3.02]}, "sheet_bonds_opened": ["Nb–S from 2.54 to 5.65 Å", "Nb–S from 2.49 to 4.32 Å"], "sheet_bonds_made": ["Nb–S from 5.22 to 2.45 Å", "Nb–S from 4.09 to 2.47 Å"]}, "path": {"about": "From above to below, in rev-vdW-DF2, without the finer mesh. Energies count from the landing from above, and the images' include the smearing's entropy.", "steps": [{"minimum_eV": 0.0, "height_A": 2.7, "nearest_neighbours_A": {"S": [2.75, 2.75], "Nb": [3.02]}}, {"hop": "climbed", "top_eV": 0.02, "images_height_A": [2.7, 2.69, 2.67, 2.66, 2.67], "images_eV": [0.0, 0.0, 0.01, 0.02, 0.01], "images_cell_moment_muB": [0, 0, 0, 0, 0]}, {"minimum_eV": 0.01, "height_A": 2.67, "nearest_neighbours_A": {"S": [2.74, 2.78], "Nb": [3.14, 3.17]}}, {"hop": "climbed", "top_eV": 2.08, "images_height_A": [2.67, 2.69, 2.48, 1.04, -1.05, -2.0, -2.36, -2.53, -2.67], "images_eV": [0.02, 0.15, 1.69, 2.09, 1.79, 1.67, 1.04, 0.11, -0.54], "images_cell_moment_muB": [0, 0, 0, 0, 0, 0, 0, 0, 0]}, {"minimum_eV": -0.57, "height_A": -2.67, "nearest_neighbours_A": {"S": [2.69, 2.79], "Nb": [3.02]}}, {"hop": "climbed", "top_eV": 0.71, "images_height_A": [-2.67, -2.68, -2.68, -2.68, -2.66, -2.7, -2.69, -2.7, -2.67], "images_eV": [-0.54, -0.19, 0.44, 0.52, 0.67, 0.73, 0.51, 0.01, 0.02], "images_cell_moment_muB": [0, 0, 0, 0, 0, 0, 0, 0, 0]}, {"minimum_eV": 0.01, "height_A": -2.67, "nearest_neighbours_A": {"S": [2.74, 2.78], "Nb": [3.14, 3.17]}}, {"hop": "a copy of another by symmetry", "top_eV": 0.02, "images_height_A": [-2.67, -2.66, -2.67, -2.69, -2.7], "images_eV": [0.01, 0.02, 0.01, 0.0, 0.0], "images_cell_moment_muB": [0, 0, 0, 0, 0]}, {"minimum_eV": 0.0, "height_A": -2.7, "nearest_neighbours_A": {"S": [2.75, 2.75], "Nb": [3.02]}}], "crosses_this_far_from_the_axis_A": 0.5, "higher_paths_tops_eV": [2.13]}, "structures": {"about": "Cartesian positions in Å, from rev-vdW-DF2, of the guest and of 24 of the sheet's atoms about its way.", "cell": [[13.329, 0.0, 0.0], [-6.664, 11.543, 0.0], [0.0, 0.0, 17.0]], "empty": ["Nb -1.64 0.95 0.00", "Nb -3.34 3.89 0.00", "S -1.66 2.81 1.55", "S -1.66 2.81 -1.55", "Nb 1.71 -4.84 0.00", "Nb 0.00 -1.89 0.00", "S 1.60 -2.84 1.55", "S 1.60 -2.84 -1.55", "Nb 1.64 0.94 0.00", "S 3.26 0.03 1.55", "S 3.26 0.03 -1.55", "Nb -0.01 3.82 0.00", "S 1.65 2.81 1.55", "S 1.65 2.81 -1.55", "Nb 3.32 -1.92 0.00", "Nb 5.05 0.94 0.00", "Nb 3.34 3.89 0.00", "Nb -5.04 0.94 0.00", "S -3.26 0.03 1.55", "S -3.26 0.03 -1.55", "Nb -1.69 -4.84 0.00", "Nb -3.31 -1.91 0.00", "S -1.61 -2.84 1.55", "S -1.61 -2.84 -1.55"], "landing_from_above": ["Sn 0.00 -0.81 2.63", "Nb -1.58 0.91 -0.02", "Nb -3.33 3.88 0.03", "S -1.63 2.78 1.56", "S -1.65 2.81 -1.53", "Nb 1.67 -4.82 0.00", "Nb 0.00 -1.85 -0.20", "S 1.59 -2.76 1.51", "S 1.66 -2.88 -1.62", "Nb 1.58 0.91 -0.02", "S 3.22 0.00 1.57", "S 3.25 0.04 -1.57", "Nb 0.00 3.83 0.02", "S 1.63 2.78 1.56", "S 1.65 2.81 -1.53", "Nb 3.32 -1.89 -0.04", "Nb 5.01 0.93 0.02", "Nb 3.33 3.88 0.03", "Nb -5.01 0.93 0.02", "S -3.22 0.00 1.57", "S -3.25 0.04 -1.57", "Nb -1.67 -4.82 0.00", "Nb -3.32 -1.89 -0.04", "S -1.59 -2.76 1.51", "S -1.66 -2.88 -1.62"], "top_of_the_path": ["Sn -0.06 -0.46 1.25", "Nb -1.90 1.19 0.01", "Nb -3.33 3.81 -0.17", "S -1.73 3.03 1.56", "S -1.62 2.86 -1.72", "Nb 1.65 -5.24 -0.82", "Nb 0.45 -3.13 0.93", "S 2.03 -2.55 2.46", "S 1.69 -2.89 -1.13", "Nb 1.83 1.20 0.03", "S 3.33 0.19 1.71", "S 3.26 -0.04 -1.47", "Nb -0.03 3.88 -0.07", "S 1.60 3.00 1.60", "S 1.63 2.89 -1.66", "Nb 3.36 -1.82 0.30", "Nb 4.99 0.99 0.01", "Nb 3.29 3.83 -0.05", "Nb -5.01 1.02 -0.02", "S -3.34 0.03 1.64", "S -3.28 -0.03 -1.54", "Nb -1.86 -4.86 -0.12", "Nb -3.32 -1.92 0.11", "S -1.87 -3.11 1.80", "S -1.44 -2.78 -1.26"]}, "run_times": ["relaxation with rev-vdW-DF2 in our DFT code (3 atoms): 11 s on 8 vCPUs (AMD EPYC).", "starting structures, relaxed by the learned potential PET-MAD-S 1.6 (46 atoms): 42 s on 4 vCPUs (AMD EPYC).", "rev-vdW-DF2 relaxations in our DFT code, with searches for lower electronic states, 19 runs (46 to 47 atoms): 75 to 522 s each on 16 vCPUs (AMD EPYC, Intel Xeon).", "a search for resting places and paths, by the learned potential PET-MAD-S 1.6 (47 atoms): 561 s on 8 vCPUs (AMD EPYC).", "rev-vdW-DF2 climbing elastic band in our DFT code, with a search for lower electronic states at its top, 4 runs (47 atoms): 264 to 961 s each on 16 vCPUs (AMD EPYC, Intel Xeon).", "single points in our DFT code, with searches for lower electronic states, by rev-vdW-DF2, r²SCAN+rVV10, RPBE, 5 runs (1 to 47 atoms): 150 to 1,640 s each on 16 vCPUs (AMD EPYC, Intel Xeon, Intel Xeon 6975P-C).", "single points in our DFT code, with searches for lower electronic states, by rev-vdW-DF2 (46 atoms): 64 s on 16 vCPUs (AMD EPYC).", "rev-vdW-DF2 relaxation of the solid metal in our DFT code (2 atoms): 22 s on 8 vCPUs (AMD EPYC)."]}